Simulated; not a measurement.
{"formula": "Ca8MgPt2", "space_group": "C2/m", "property": "plasma frequency and Fermi velocity", "method": {"name": "r²SCAN", "program": "The DFT code and BoltzTraP2 26.3.1", "known_error": "In our tests on 28 metals, its plasma frequencies missed the measured ones by 13% in the median and were mostly too high, most of all in the magnets Fe and FeSn, at 1.7 and 2.6 times the measured."}, "notes": ["BoltzTraP2 interpolated the bands from 3546 irreducible k-points. The sums over the Fermi surface are at 300 K, without spin–orbit coupling. The plasma frequency is Drude's, unscreened. All electrons are taken to have one mean free path λ, which isn't calculated. Correlations that make electrons heavier are left out."], "values": {"plasma_frequency_eV": 2.65, "rms_fermi_velocity_1e5_m_per_s": 3.31, "resistivity_times_mean_free_path_1e-16_ohm_m2": 25.4, "lowest_plasma_frequency_eV": 2.5, "highest_plasma_frequency_eV": 2.86, "resistivity_times_mean_free_path_along_best_axis_1e-16_ohm_m2": 22.5, "resistivity_times_mean_free_path_along_worst_axis_1e-16_ohm_m2": 28.1}, "structure": {"cell": {"a": 9.195, "b": 13.534, "c": 5.8, "beta": 102.24}, "sites": [["Ca", "4g", 0, 0.2532, 0], ["Ca", "4i", 0.387, 0, 0.2133], ["Ca", "8j", 0.1954, 0.1358, 0.5812], ["Mg", "2a", 0, 0, 0], ["Pt", "4h", 0, 0.3158, 0.5]], "relaxed_in": "r²SCAN", "starting_structure": "a calculated one from the Alexandria database"}, "ground_state": {"method": "r²SCAN", "program": "dft", "energy_above_hull_meV_per_atom": 42, "magnetic_order": "none"}, "notes_on_the_results": {"notes": ["The plasma frequency is 2.86 eV at 5° from [10−1], 2.57 along b and 2.50 at 21° from [101], with a root mean square of 2.65. On their own k-mesh, these sums have 0.78 states per eV and atom at the Fermi level.", "The resistivity times λ is 22.5 × 10⁻¹⁶ Ω m² at 7° from [10−1], 26.2 at 19° from [101] and 28.1 along b, with a harmonic mean of 25.4."]}, "run_times": {"this_property": ["r²SCAN single point with band energies, 11 runs (11 atoms, 144 k-points): from 12 s (bands at 67 k-points) to 42 s (bands at 1,182 k-points) on 16 vCPUs (AMD EPYC), summing to 5.2 min.", "BoltzTraP2, band interpolation and Boltzmann transport, 4 runs (11 atoms): from 3 s (7 bands, 67 irreducible k-points) to 9 s (8 bands, 1,373 irreducible k-points) on 4 vCPUs (AMD EPYC), summing to 18 s.", "BoltzTraP2, band interpolation and Boltzmann transport (11 atoms, 8 bands, 3,546 irreducible k-points): 36 s on 32 vCPUs (AMD EPYC).", "Together these used 1.7 vCPU-hours."]}}